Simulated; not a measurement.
{"formula": "InTe", "space_group": "P6_3/mmc", "property": "optical response and colour of a metal", "method": {"name": "r²SCAN+rVV10", "program": "dft", "known_error": "In our tests on 21 metals, its reflectance near 633 nm missed the measured one by 4 percentage points in the median, but by 19 to 28 in copper, TiN and AuAl₂, and in an earlier test by 38 in VN."}, "notes": ["The spectrum is that of independent particles, without local fields or spin–orbit coupling. The free electrons' damping isn't calculated, but taken as 0.1 eV. The transitions between bands are smeared by 0.1 eV, and their lifetimes, which would smooth peaks and dips, are left out.", "A reflectance is a flat surface's at normal incidence, and the colour is that of its mirror reflection in daylight. They and ε are means over polarisations. The film is free-standing and has that mean ε, and the sunlight is AM1.5G. The sphere is far smaller than the wavelength, and a value for a range is a mean over photon energy. The dip is the lowest clear local minimum from 390 to 750 nm, and its place is only rough.", "The lowest plasmon is taken as the first energy at which ε₁ rises through zero with an ε₂ under 2, or under 5 if that zero is sharp. The strongest peak of energy loss can lie far higher. Over 8 eV ε₁ often grazes zero, so the plasmon can be many eV wide, and another zero could have counted. Its energy hasn't been tested against measurement."], "caution": "The crystal's structure or ground state is in some doubt; see the notes after the results.", "structure": {"cell": {"a": 4.264, "c": 7.61}, "sites": [["In", "2a", 0, 0, 0], ["Te", "2c", "1/3", "2/3", 0.25]], "relaxed_in": "r²SCAN+rVV10", "starting_structure": "a calculated one from the Alexandria database"}, "values": {"unscreened_plasma_energy_of_free_electrons_eV": 4.84, "least_unscreened_plasma_energy_over_polarisations_eV": 4.13, "polarisation_of_plasmon_and_onset": "along c", "lowest_plasmon_eV": 13.75, "interband_onset_eV": null, "reflectance_percent": {"450 nm": 47, "550 nm": 45, "633 nm": 35, "650 nm": 34}, "permittivity_at_633_nm": {"ε1": 10, "ε2": 8.0}, "dip_in_reflectance": {"wavelength_nm": 670, "reflectance_percent": 33}, "interband_ε2": {"0.5 eV": 11, "0.75 eV": 12, "1 eV": 9.2, "1.25 eV": 8.2, "1.5 eV": 10, "2 eV": 8.2, "3 eV": 22, "5 eV": 7.8}, "colour_CIELAB": {"L*": 72, "a*": -6, "b*": -5, "C*": 8}, "sunlight_absorbed_by_an_opaque_piece_percent": 52, "daylight_through_a_10_nm_film_percent": 29, "width_of_hyperbolic_range_eV": 0.0, "absorption_of_a_small_sphere_in_water_um2_per_um3": {"400 to 700 nm": 9.5, "700 to 1350 nm": 9.5}, "mean_interband_ε2_from_800_to_2500_nm": 10}, "ground_state": {"method": "r²SCAN+rVV10", "program": "dft", "energy_above_hull_meV_per_atom": 61, "magnetic_order": "none"}, "notes_on_the_results": {"notes": ["The free electrons' plasma energy is 4.84 eV (4.1 across c and 6.0 along c). The plasmon is given for light polarised along c, where the crystal conducts best. That polarisation's ε₁ first rises through zero at 1.43 eV, but with an ε₂ of 13 that is too damped to count as a plasmon. The lowest zero that is sharp, or has little loss, is the plasmon at 13.75 eV.", "Up to 8 eV, the mean ε₂ of the transitions between bands has local peaks of 12 at 0.7 eV, 10 at 1.5 eV and 22 at 3.0 eV. For light polarised along c, the ε₂ of the transitions between bands is already over 1 at 0.3 eV, the lowest energy that is looked at, so no onset is given. A clear window, in which it stays under 1 just above the plasmon, is looked for only where the plasmon lies under 5 eV.", "Between 0.5 and 5 eV, a small sphere of it in water absorbs with its most prominent peak at 1.16 eV, where its cross-section for each volume is 12 μm² per μm³ and ε is −0.10 + 8.2i for the polarisation that absorbs most. By 5 eV that cross-section has risen further, to 65. The sphere's plasmon needs ε₁ near −3.5 and a small ε₂.", "From 2.95 eV to 3.28 eV, ε₁ is negative for one polarisation and positive for another, and that is the widest of several such stretches. But to count as hyperbolic it has to be larger in size than ε₂ in both, and no such range is 0.05 eV wide. Within that stretch it comes nearest at 3.07 eV, where ε is 5.4 + 22i across c and −5.7 + 23i along c.", "The remaining notes are on the crystal's structure and ground state.", "The crystal lies 61 meV per atom above another structure of this formula, one built by analogy with a form of InSe, in space group R3m."]}, "run_times": {"this_property": ["r²SCAN+rVV10 single point with independent-particle optics (4 atoms, 600 k-points, 63 bands, k·p interpolation between the k-points): 25 s on 4 vCPUs (AMD EPYC)."]}}